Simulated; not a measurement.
{"formula": "AgAlSe2", "space_group": "I-42d", "property": "point defect", "of": {"defect": "Mn on Al's site"}, "method": {"name": "r²SCAN supercell at one k-point, searched from several starting structures in PBEsol, corrected for its size, and set against HSE06's band edges", "program": "VASP 6.6.1, with our DFT code for the band edges and the permittivity, and pydefect 0.10.1 for the correction", "known_error": "Twenty-nine levels of Ti to Cu, nearly all in tetrahedral semiconductors, were 0.2 eV from measured ones on average, but both in gaps of over 3.5 eV were 0.8 too high; formation energies were 0.5 eV off for Schottky and Frenkel pairs, nearly all in halides, and a like calculation of neutral oxygen vacancies was 0.8 eV off."}, "notes": ["Charges from +4 to −2 were calculated, in a supercell of 48 atoms whose images lie 11.0 Å apart. There, at one k-point, VASP relaxed 33 defect structures with PBEsol, and then, with r²SCAN, the best at each charge that the defect held. A relaxation stops, often at its first step in the second functional, once it is predicted to gain under 4 meV more in the first or 8 meV in the second, and that gain is counted. One that runs out of steps may have up to 50 meV left. The size correction (after Kumagai and Oba) uses a static permittivity of 8.2 to 8.6 by axis.", "Where Mn has a partly filled d or f shell, its levels are less sure, since r²SCAN misplaces such a shell.", "Only the nearest neighbours are listed, so longer bonds may be left out.", "The remaining notes are on the crystal's structure and ground state.", "r²SCAN puts Cu's and Ag's filled d levels too high, so such a compound's gap is typically 0.6 to 1.1 eV too narrow, and can close."], "caution": "Some of these results are doubtful; see the notes after them.", "structure": {"cell": {"a": 6.001, "c": 10.935}, "sites": [["Ag", "4a", 0, 0, 0], ["Al", "4b", 0, 0, 0.5], ["Se", "8d", 0.2875, 0.25, 0.125]], "relaxed_in": "r²SCAN", "starting_structure": "a measured one from the Crystallography Open Database"}, "values": {"host_band_gap_eV": 2.31, "stable_charges": [0, -1], "further_charges_may_be_stable": true, "transition_levels": [{"charges": "0/-1", "above_valence_band_eV": 0.83, "below_conduction_band_eV": 1.48}], "formation_energy_with_fermi_level_at_valence_band_top_eV": {"0": 0.52, "-1": 1.35}, "formation_energy_with_fermi_level_in_mid_gap_eV": 0.2, "growth_for_these_energies": {"favours_the_defect": "most", "chemical_potentials_from_elements_at_0_K_eV": {"Mn": -1.74, "Al": -2.54}, "in_equilibrium_with": ["solid Ag₉AlSe₆ from the Materials Project", "solid MnSe from the Materials Project", "solid MnSe₂ (structure by analogy)"]}, "unpaired_electrons": {"0": 4, "-1": 5}, "capture_of_a_carrier": {"charge_before": 0, "captures": "electron", "zero_phonon_line_eV": 1.48, "relaxation_energy_eV": 0.15, "mean_phonon_energy_meV": null, "huang_rhys_factor": null, "classical_barrier_to_nonradiative_capture_eV": null, "emission_peak_if_radiative_eV": 1.32, "emission_width_at_300_K_eV": 0.21}}, "ground_state": {"method": "r²SCAN", "program": "our DFT code", "energy_above_hull_meV_per_atom": 0, "magnetic_order": "none"}, "notes_on_the_results": {"notes": ["Aligned by the mean electrostatic potential, HSE06's valence-band top lies 0.42 eV below r²SCAN's, and its conduction-band bottom 0.12 eV above r²SCAN's, whose gap is 1.76 eV with the supercell's settings. Unless it is said below, a deep level stays put while those edges move, so its depth changes by that edge's shift.", "It isn't clear whether one of its orbitals shifts with a band edge from r²SCAN to HSE06, which leaves its donor level (between 1.93 and 2.31 eV below the conduction-band bottom) unsettled.", "At a charge of +1, with three unpaired electrons and 79% of the atoms' spin on one Mn, it has 4 Se at 2.44 Å, where Al had 4 Se at 2.40 Å. At a charge of 0, with four unpaired electrons and 90% of the atoms' spin on one Mn, it has 4 Se at 2.48 Å, where Al had 4 Se at 2.40 Å. At a charge of −1, with five unpaired electrons and 96% of the atoms' spin on one Mn, it has 4 Se at 2.51 Å, where Al had 4 Se at 2.40 Å.", "At a charge of 0 the defect can capture an electron from the conduction-band bottom, which frees 1.48 eV. The atoms then move, by 2.3 amu^½ Å in mass-weighted distance, and give 0.15 eV to phonons, so the emission peaks at 1.32 eV. Of that relaxation, 0.08 eV is the correction for the cell's size, mostly for the ions' polarisation beyond it. The motion and its forces are only those within the cell. They relax too little within the cell for the phonons' energy to be told from noise, but by a classical estimate the band is 0.21 eV wide at half its height at 300 K. As it came, that energy is 32 meV, for a Huang–Rhys factor of 4.9, which is only for information. The two states' parabolas cross 2.8 eV up, which is the classical barrier to capture without light. Any error in HSE06's gap passes into these energies. This isn't the light of a transition within Mn's own d or f shells, which wasn't calculated. With so little relaxation the barrier can't be told from noise either. In our tests in GaN, this method's emission peaks were 0.15 to 0.9 eV too low.", "The energy at a charge of +1 turns on whether one of its orbitals shifts with a band edge from r²SCAN to HSE06, so neither that nor its levels are settled. Whether a charge more positive than 0 is stable isn't known, since that turns on an energy that this method can't give.", "These numbers aren't settled, and are only for information. With the Fermi level at the valence-band top, the formation energy came out at 0.97 eV at a charge of +2 and 0.15 eV at +1. Counted from the valence-band top, the runs put the level (+1/0) at 0.38 eV.", "With the Fermi level at the valence-band top, the formation energy is 6.74 eV at a charge of −2. By these runs that charge is never stable, and in a larger cell the defect may not keep it.", "Elemental Mn is taken as antiferromagnetic, body-centred cubic δ-Mn. That came out below α-Mn, the real form at room temperature, in the collinear magnetic orders that we calculated. With the Fermi level less than 0.95 eV below the conduction-band bottom its energy is below zero, so it would form until it had pushed the Fermi level back."]}, "run_times": {"this_property": ["Our DFT code, r²SCAN single point (8 atoms, 75 k-points): 19 s on 4 vCPUs (Intel Xeon).", "Our DFT code, HSE06 single point with band energies (8 atoms, 75 k-points, bands at 2 k-points): 33 s on 16 vCPUs (Intel Xeon).", "Our DFT code, r²SCAN single point with band energies (8 atoms, 5×5×5 k-mesh, bands at 4 k-points): 10 s on 4 vCPUs (Intel Xeon).", "Our DFT code, r²SCAN DFPT Γ-point phonons, permittivity and Born charges with their ground state (8 atoms, 75 k-points, 672-point k-mesh for the field's response in a reduced basis): 12 min on 16 vCPUs (Intel Xeon).", "pydefect, finite-size charge corrections, 34 runs: 2 to 3 s each on 4 vCPUs (AMD EPYC), summing to 74 s.", "Its runs, timed or not, include those on the perfect crystal, and any on an element, but not those behind its hull of competing phases."]}}